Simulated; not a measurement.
{"formula": "MnScInTe3", "space_group": "P2_1/m", "property": "altermagnetism and spin splitting", "method": {"name": "r²SCAN+rVV10", "program": "dft", "known_error": "Its classing of a given order agreed with a second analysis for all 137 antiferromagnets in our tests, so it is as sure as the calculated order and structure."}, "notes": ["In the calculated order, spins are opposed in all of the Mn–Mn pairs at 2.97 Å and in none at 4.25 Å. The real crystal's pattern can be another.", "The values leave out spin–orbit coupling.", "The remaining notes are on the crystal's structure and ground state.", "Without a U, the gap in r²SCAN+rVV10 of a compound with moments on an open d shell can be several times too narrow.", "r²SCAN+rVV10 can choose the wrong magnetic order, or give one to a crystal that really has none."], "caution": "The crystal's structure or ground state is in some doubt; see the notes after the results.", "structure": {"cell": {"a": 9.071, "b": 4.251, "c": 9.966, "beta": 106.87}, "sites": [["Mn", "2e", 0.0757, 0.25, 0.1008], ["Sc", "2e", 0.6683, 0.25, 0.639], ["In", "2e", 0.2028, 0.25, 0.7211], ["Te", "2e", 0.111, 0.25, 0.3772], ["Te", "2e", 0.5462, 0.25, 0.3377], ["Te", "2e", 0.77, 0.25, 0.9623]], "relaxed_in": "r²SCAN+rVV10", "starting_structure": "a calculated one from the Open Quantum Materials Database"}, "values": {"is_altermagnet": false, "largest_spin_moment_within_a_sphere_μB": 4.18}, "ground_state": {"method": "r²SCAN+rVV10", "program": "dft", "energy_above_hull_meV_per_atom": 38, "magnetic_order": "antiferromagnetic"}, "notes_on_the_results": {"notes": ["It isn't an altermagnet, since an inversion takes one spin's atoms to the other's, which makes the two spins' bands the same at every k-point. None of the orders that were searched is one.", "The remaining notes are on the crystal's structure and ground state.", "The crystal's relaxation moved far from the starting structure."]}}